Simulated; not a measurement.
{"material": "amorphous SiO₂/largely crystalline HfO₂ with an oxide layer of 50% Al and 50% Ge", "family": "dipole layers between amorphous silica and largely crystalline hafnia", "design": {"dopant": "Ge", "codopant": "Al", "share": 50}, "added_cations_1e14_per_cm2": {"Al": 3.63, "Ge": 3.63}, "method": "Learned potentials made this structure. NEP89 quenched the two films, and PET-MAD relaxed them, and then, with every mass set to 25 u, melted the middle of the stack at 5000 K, held it at 3200 K for 4.5 ps, cooled it to 1400 K in 9 ps and then to 100 K, and relaxed it. r²SCAN at 500 eV (PAW, Γ point, dipole correction) then relaxed it for up to 12 steps, towards 0.12 eV/Å. Atoms tagged 0 stayed where the potentials put them, and those tagged 2 moved as one body. The undoped stacks' and crystalline oxides' values were calculated beforehand in the DFT code, with the same PAW files. A threshold shift is the vacuum step of a blank, which is the same stack with a layer of HfO₂, less this stack's.", "check_against_measurements": "This method missed its check: for six elements, differences between mean shifts were 0.32 V off, where 0.25 was allowed and predicting no change gives 0.44. That supports a large change's direction, and not its size. The other quantities are unchecked. Measured with Al alone, in other stacks: +40 mV for each 10¹⁴/cm² (Suarez-Segovia et al., IEEE Electron Device Letters), and +0.12 V for 0.56 nm of its oxide (Zheng et al., IEEE Transactions on Electron Devices, 2022). No measured shift was compared for Ge.", "limits": "There is no silicon channel, gate metal or fixed charge, and the layer was put at the interface by hand. The potentials have no explicit long-range electrostatics. PET-MAD's energies favour large dipoles more than r²SCAN's do, so it probably exaggerates differences between layers. The slab's free faces can set its gap. The melt's height is fixed by an assumed volume for each oxide, which the added thickness mostly repeats.", "note": "This is one small glass. Its step scatters from glass to glass by 0.6 to 1.2 V, depending on the layer, so only the mean of many is a prediction. A state's shares are as the DFT code divides it among the atoms, and another division would give other shares.", "zero_of_the_shifts": "The blank only adds HfO₂ to HfO₂, which should shift nothing, yet its vacuum step lies 0.26 ± 0.05 V from that of the stack with no layer, for an unknown cause. So the zero of these shifts is unsure by about that much, and those from the blank were mostly more negative than the measured ones.", "threshold_shift_of_all_cells_V": {"mean": 0.237, "standard_error": 0.084, "cells": 124, "mean_from_the_stack_with_no_layer": 0.502}, "r2SCAN": {"vacuum_step_hafnia_less_silica_eV": -1.506, "slab_gap_eV": 4.18, "highest_filled_state_shares": {"O": 0.96, "Si": 0.03, "Hf": 0.0, "Al": 0.01, "Ge": 0.0}, "lowest_empty_state_shares": {"O": 0.56, "Si": 0.02, "Hf": 0.25, "Al": 0.02, "Ge": 0.14}, "threshold_shift_V": -0.065, "largest_force_left_eV_per_angstrom": 0.08, "dopants": {"Al": {"effective_coordination_number": 3.92, "oxygen_bond_angstrom": 1.769, "share_of_its_oxygens_on_Si": 0.44, "share_of_its_oxygens_on_Hf": 0.56}, "Ge": {"effective_coordination_number": 4.04, "oxygen_bond_angstrom": 1.77, "share_of_its_oxygens_on_Si": 0.27, "share_of_its_oxygens_on_Hf": 0.53}}, "Si_O_Si_bridges": 42, "oxygens_on_one_Si": 12, "O_O_bonds": 0}, "structure_from_the_learned_potentials": {"cell_angstrom": [10.5, 10.5, 29.0], "elements": "O Si Si O O Si Si O O Si O O O O O O Si Si O O O O O Si O O O O O Si O O Si Si Si O O O O O Si O Si O O Si O Si O O O O O O Si Si Si O Si O Si O O O O O Si Si Si O O O O O O O Hf O O Hf Hf O Hf O Hf O O Hf O O O Hf O O Hf O Hf O O Hf O O O O Hf O O O Hf Hf O O O Hf O Hf O Hf O O O Hf O Hf O Hf O O O Hf O O Hf O O Hf O Hf O O O Hf O O Al O O O O O Al O O O Al Ge Al Ge O O O O O Ge Ge O", "tags": "0111011010010010000011001111000001011000110100110100011000110100110110001221211212112121121222211112112222122112222121112112211212111221221121221111111111111111111111", "positions_angstrom": [[3.617, 1.126, 7.548], [1.188, 2.119, 11.044], [7.17, 1.908, 11.11], [7.88, 0.794, 10.204], [2.63, 7.328, 5.722], [9.432, 3.976, 11.888], [2.555, 2.73, 13.755], [6.095, 4.151, 5.959], [9.273, 4.291, 13.495], [1.507, 3.139, 6.345], [9.418, 0.23, 6.176], [2.051, 8.297, 10.232], [2.141, 4.634, 6.106], [0.182, 6.115, 6.168], [6.116, 2.807, 10.289], [10.441, 2.784, 6.012], [6.279, 2.517, 6.149], [1.749, 6.162, 6.498], [7.219, 9.412, 7.027], [8.988, 1.961, 8.099], [4.063, 2.227, 13.916], [9.201, 0.037, 13.36], [2.459, 2.173, 5.448], [8.832, 9.543, 7.128], [8.384, 2.772, 11.692], [5.036, 7.548, 11.443], [8.615, 7.756, 11.085], [2.389, 6.729, 12.261], [9.32, 8.074, 6.732], [2.61, 7.685, 8.817], [4.846, 8.746, 6.489], [6.202, 2.205, 7.748], [6.778, 5.261, 6.949], [7.839, 7.866, 12.505], [9.443, 6.507, 7.104], [0.051, 1.175, 10.297], [1.86, 6.529, 14.77], [1.699, 2.822, 7.94], [9.465, 6.393, 8.735], [7.808, 2.2, 5.697], [2.209, 8.322, 11.874], [6.825, 6.328, 10.039], [3.26, 8.761, 6.265], [0.832, 8.866, 12.588], [5.09, 1.649, 5.432], [9.194, 1.832, 6.474], [2.541, 1.957, 10.107], [5.921, 5.526, 13.571], [9.324, 9.931, 8.627], [8.99, 5.22, 10.998], [3.969, 6.852, 9.131], [2.619, 8.9, 7.743], [6.53, 4.688, 8.449], [3.399, 9.23, 12.475], [2.783, 5.912, 13.587], [3.077, 2.262, 8.576], [6.088, 8.315, 7.395], [6.265, 6.781, 6.904], [8.46, 6.435, 10.099], [1.747, 1.89, 12.587], [3.602, 1.123, 5.918], [2.526, 4.331, 13.406], [8.343, 5.433, 6.605], [1.749, 6.509, 8.105], [6.326, 1.315, 12.382], [8.918, 7.918, 13.742], [5.746, 3.326, 8.826], [9.255, 0.883, 9.337], [5.404, 7.179, 9.958], [5.972, 8.356, 9.028], [3.092, 10.142, 5.415], [4.138, 3.494, 8.676], [1.894, 2.61, 15.283], [0.299, 7.79, 21.562], [0.348, 9.541, 23.516], [2.682, 9.197, 16.332], [1.714, 9.539, 22.041], [1.232, 7.163, 17.679], [4.128, 3.928, 18.237], [6.963, 2.532, 22.06], [0.157, 7.669, 19.357], [5.552, 0.787, 21.571], [5.695, 4.545, 19.396], [5.837, 4.161, 12.783], [9.554, 4.283, 23.152], [5.304, 8.609, 14.534], [8.407, 9.537, 23.582], [0.293, 4.246, 19.464], [1.605, 4.318, 17.961], [8.074, 4.282, 21.773], [3.56, 8.244, 18.944], [6.963, 6.033, 22.06], [3.15, 9.537, 23.576], [8.408, 6.036, 23.582], [1.714, 2.538, 22.039], [8.906, 7.979, 18.435], [5.417, 7.735, 19.457], [0.793, 0.204, 14.886], [0.085, 8.276, 15.471], [6.966, 9.534, 22.055], [6.72, 9.248, 19.73], [3.59, 6.697, 16.631], [5.593, 2.532, 23.532], [5.547, 4.282, 21.573], [1.713, 6.039, 22.041], [2.829, 7.79, 21.757], [7.441, 4.069, 17.786], [8.077, 7.784, 21.768], [9.553, 7.785, 23.151], [2.925, 5.922, 18.379], [9.559, 5.7, 19.135], [5.548, 7.778, 21.573], [8.407, 2.532, 23.585], [9.555, 0.786, 23.15], [5.594, 6.031, 23.532], [7.442, 0.235, 14.071], [0.297, 4.288, 21.56], [2.754, 2.448, 18.076], [9.183, 10.491, 18.693], [7.861, 10.093, 15.806], [0.35, 2.538, 23.517], [8.31, 3.924, 15.162], [0.987, 1.398, 17.51], [4.296, 4.286, 23.154], [5.592, 9.535, 23.523], [5.465, 7.319, 15.982], [1.467, 6.043, 19.939], [2.831, 0.787, 21.755], [6.72, 2.823, 19.945], [4.296, 7.786, 23.154], [6.518, 5.348, 15.091], [6.966, 6.082, 19.95], [0.232, 0.761, 19.385], [2.827, 4.291, 21.758], [0.349, 6.036, 23.518], [7.556, 9.708, 17.802], [0.302, 0.792, 21.56], [4.297, 0.785, 23.152], [1.658, 2.455, 19.832], [1.074, 9.472, 19.777], [8.08, 0.785, 21.765], [8.0, 6.171, 17.894], [3.15, 2.538, 23.568], [3.15, 6.04, 23.573], [5.663, 2.59, 13.462], [7.026, 2.316, 14.61], [0.382, 3.53, 11.288], [5.91, 6.308, 17.871], [9.548, 2.547, 15.864], [7.559, 7.627, 16.372], [3.745, 9.529, 17.695], [4.263, 5.93, 19.874], [9.084, 5.653, 16.107], [6.946, 6.562, 12.873], [5.02, 8.666, 12.787], [7.798, 2.492, 18.589], [9.044, 7.308, 15.403], [1.866, 7.701, 16.088], [7.079, 1.184, 17.782], [4.416, 6.154, 13.904], [5.464, 8.919, 17.393], [6.853, 9.186, 12.641], [3.635, 0.738, 18.095], [0.517, 1.622, 15.806], [10.457, 9.435, 13.974], [9.477, 2.643, 19.211]]}, "structure_after_r2SCAN": {"cell_angstrom": [10.5, 10.5, 29.0], "elements": "O Si Si O O Si Si O O Si O O O O O O Si Si O O O O O Si O O O O O Si O O Si Si Si O O O O O Si O Si O O Si O Si O O O O O O Si Si Si O Si O Si O O O O O Si Si Si O O O O O O O Hf O O Hf Hf O Hf O Hf O O Hf O O O Hf O O Hf O Hf O O Hf O O O O Hf O O O Hf Hf O O O Hf O Hf O Hf O O O Hf O Hf O Hf O O O Hf O O Hf O O Hf O Hf O O O Hf O O Al O O O O O Al O O O Al Ge Al Ge O O O O O Ge Ge O", "tags": "0111011010010010000011001111000001011000110100110100011000110100110110001221211212112121121222211112112222122112222121112112211212111221221121221111111111111111111111", "positions_angstrom": [[3.617, 1.126, 7.548], [1.202, 2.076, 11.014], [7.186, 1.874, 11.054], [7.874, 0.752, 10.156], [2.63, 7.328, 5.722], [9.461, 3.931, 11.84], [2.641, 2.617, 13.662], [6.095, 4.151, 5.959], [9.316, 4.216, 13.44], [1.507, 3.139, 6.345], [9.418, 0.23, 6.176], [2.059, 8.302, 10.208], [2.141, 4.634, 6.106], [0.182, 6.115, 6.168], [6.118, 2.784, 10.275], [10.441, 2.784, 6.012], [6.279, 2.517, 6.149], [1.749, 6.162, 6.498], [7.219, 9.412, 7.027], [8.988, 1.961, 8.099], [4.143, 2.108, 13.83], [9.304, -0.015, 13.176], [2.459, 2.173, 5.448], [8.832, 9.543, 7.128], [8.417, 2.727, 11.613], [5.09, 7.503, 11.429], [8.651, 7.736, 11.032], [2.525, 6.629, 12.131], [9.32, 8.074, 6.732], [2.61, 7.685, 8.817], [4.846, 8.746, 6.489], [6.202, 2.205, 7.748], [6.778, 5.261, 6.949], [7.877, 7.82, 12.444], [9.443, 6.507, 7.104], [0.06, 1.147, 10.275], [1.948, 6.388, 14.616], [1.699, 2.822, 7.94], [9.465, 6.393, 8.735], [7.808, 2.2, 5.697], [2.272, 8.234, 11.827], [6.842, 6.315, 10.018], [3.26, 8.761, 6.265], [0.865, 8.668, 12.513], [5.09, 1.649, 5.432], [9.194, 1.832, 6.474], [2.56, 1.924, 10.095], [6.019, 5.406, 13.451], [9.324, 9.931, 8.627], [9.007, 5.181, 10.963], [3.969, 6.852, 9.131], [2.619, 8.9, 7.743], [6.53, 4.688, 8.449], [3.427, 9.177, 12.435], [2.888, 5.788, 13.448], [3.077, 2.262, 8.576], [6.088, 8.315, 7.395], [6.265, 6.781, 6.904], [8.475, 6.403, 10.078], [1.767, 1.799, 12.543], [3.602, 1.123, 5.918], [2.625, 4.207, 13.291], [8.343, 5.433, 6.605], [1.749, 6.509, 8.105], [6.373, 1.233, 12.314], [8.994, 7.876, 13.652], [5.746, 3.326, 8.826], [9.261, 0.876, 9.322], [5.418, 7.16, 9.932], [5.972, 8.356, 9.028], [3.092, 10.142, 5.415], [4.138, 3.494, 8.676], [2.012, 2.454, 15.203], [0.477, 7.487, 21.296], [0.526, 9.238, 23.251], [2.784, 9.018, 16.171], [1.892, 9.236, 21.776], [1.364, 6.893, 17.458], [4.249, 3.693, 17.957], [7.14, 2.23, 21.795], [0.327, 7.386, 19.14], [5.729, 0.484, 21.306], [5.813, 4.284, 19.146], [5.92, 4.047, 12.669], [9.732, 3.98, 22.887], [5.327, 8.489, 14.465], [8.584, 9.234, 23.316], [0.429, 3.963, 19.212], [1.702, 4.056, 17.683], [8.252, 3.979, 21.508], [3.672, 8.06, 18.779], [7.14, 5.73, 21.794], [3.327, 9.234, 23.311], [8.586, 5.734, 23.316], [1.891, 2.235, 21.774], [9.095, 7.748, 18.225], [5.506, 7.488, 19.223], [0.899, 0.043, 14.701], [0.178, 8.148, 15.356], [7.144, 9.232, 21.79], [6.889, 8.946, 19.507], [3.726, 6.489, 16.453], [5.77, 2.23, 23.267], [5.725, 3.979, 21.308], [1.89, 5.736, 21.776], [3.006, 7.487, 21.492], [7.66, 3.806, 17.423], [8.255, 7.482, 21.503], [9.73, 7.482, 22.886], [3.046, 5.61, 18.111], [9.71, 5.443, 18.931], [5.726, 7.475, 21.308], [8.585, 2.229, 23.32], [9.732, 0.483, 22.885], [5.771, 5.728, 23.267], [7.577, 0.186, 13.955], [0.475, 3.985, 21.295], [2.874, 2.206, 17.764], [9.295, 10.265, 18.479], [8.072, 9.899, 15.602], [0.528, 2.236, 23.252], [8.384, 3.793, 15.13], [1.104, 1.126, 17.292], [4.473, 3.984, 22.889], [5.77, 9.232, 23.258], [5.558, 7.109, 15.809], [1.633, 5.742, 19.686], [3.009, 0.484, 21.49], [6.896, 2.585, 19.653], [4.474, 7.483, 22.889], [6.605, 5.209, 14.972], [7.133, 5.757, 19.701], [0.376, 0.486, 19.141], [3.005, 3.988, 21.492], [0.526, 5.734, 23.253], [7.689, 9.45, 17.594], [0.48, 0.49, 21.294], [4.475, 0.482, 22.887], [1.814, 2.199, 19.565], [1.216, 9.196, 19.512], [8.257, 0.482, 21.5], [8.146, 5.975, 17.736], [3.328, 2.235, 23.303], [3.328, 5.737, 23.308], [5.738, 2.5, 13.4], [7.097, 2.222, 14.536], [0.421, 3.494, 11.262], [6.055, 6.068, 17.667], [9.643, 2.358, 15.708], [7.658, 7.481, 16.246], [3.865, 9.316, 17.52], [4.397, 5.666, 19.621], [9.216, 5.541, 15.945], [7.034, 6.49, 12.822], [5.05, 8.629, 12.748], [7.956, 2.234, 18.29], [9.143, 7.2, 15.288], [1.917, 7.567, 15.908], [7.184, 0.926, 17.529], [4.513, 6.013, 13.798], [5.57, 8.696, 17.233], [6.892, 9.129, 12.607], [3.778, 0.526, 17.884], [0.604, 1.445, 15.622], [10.477, 9.31, 13.839], [9.619, 2.383, 18.94]]}, "run_times": ["melt and quench of 2 cells with the learned potential PET-MAD, 64 runs (166 atoms): 2,075 to 5,449 s each on 4 vCPUs (AMD EPYC, Intel Xeon).", "r²SCAN relaxation, 128 runs (166 atoms): 101 to 726 s each on 16 vCPUs (AMD EPYC, Intel Xeon).", "HSE06 single point, 4 runs (166 atoms): 355 to 490 s each on 16 vCPUs (AMD EPYC)."]}